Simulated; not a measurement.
{"formula": "RbSrHoBr6", "space_group": "P-31c", "property": "effective masses", "method": {"name": "r²SCAN+rVV10 without spin–orbit coupling or phonons, as the bare bands' conductivity masses, averaged over each edge's carriers at 300 K", "program": "Our DFT code and BoltzTraP2 26.3.1"}, "notes": ["A carrier's mass is the harmonic mean over directions.", "The distance to the next band is the least at one k-point, among the states within 0.1 eV of the edge.", "Real 4f levels, which are left out, can lie within the gap, and then take the place of a band edge.", "Coordinates of k are in the reciprocal axes of the conventional cell.", "The remaining notes are on the crystal's structure and ground state.", "Ho is calculated as trivalent, with its 4f electrons held in the core, so their moment and levels are left out. Its PAW file is pslibrary's, regenerated with an added f projector that was set by agreement with VASP.", "The gap in r²SCAN+rVV10 is usually too narrow, but the 4f levels that are left out, above all Pr's and Tb's, can really lie inside a wide gap, and make the real one narrower still."], "caution": "Some of these results are doubtful; see the notes after them.", "structure": {"cell": {"a": 7.623, "c": 13.787}, "sites": [["Rb", "2b", 0, 0, 0], ["Sr", "2c", "1/3", "2/3", 0.25], ["Ho", "2d", "2/3", "1/3", 0.25], ["Br", "12i", 0.0252, 0.3851, 0.6318]], "relaxed_in": "r²SCAN+rVV10", "starting_structure": "a calculated one from the Alexandria database"}, "values": {"electron_mass_mₑ": 5.1, "electron_masses_by_direction_mₑ": {"in the ab plane": 3.8, "along c": 16}, "electron_density_of_states_mass_mₑ": 8.3, "effective_density_of_conduction_states_at_300_K_per_cm3": 6e+20, "conduction_bottom_at": "M", "distance_to_the_next_conduction_band_eV": 0.0, "hole_mass_mₑ": 4.8, "hole_masses_by_direction_mₑ": {"in the ab plane": 16, "along c": 2.0}, "hole_density_of_states_mass_mₑ": 10, "effective_density_of_valence_states_at_300_K_per_cm3": 8.5e+20, "valence_top_at": "near k = (0.2, 0, 0)", "distance_to_the_next_valence_band_eV": 0.0}, "ground_state": {"method": "r²SCAN+rVV10", "program": "our DFT code", "energy_above_hull_meV_per_atom": 33, "magnetic_order_without_4f_moments": "none"}, "notes_on_the_results": {"on_the_method": {"known_error": "We have no test on bands as narrow as its electrons' and holes', whose masses depend strongly on the functional, and whose real carriers often hop as small polarons."}}, "run_times": {"this_property": ["Our DFT code, r²SCAN+rVV10 single point with band energies, 6 runs (18 atoms, 18 k-points): from 8 s (bands at 12 k-points) to 50 s (bands at 320 k-points) on 16 vCPUs (Intel Xeon), summing to 3.4 min.", "Our DFT code, r²SCAN+rVV10 single point with band energies (18 atoms, 18 k-points, bands at 1 k-point): 26 s on 4 vCPUs (Intel Xeon).", "BoltzTraP2, band interpolation and Boltzmann transport (18 atoms, 19 bands, 339 irreducible k-points): 9 s on 4 vCPUs (Intel Xeon).", "Together these used 57 vCPU-minutes."]}}